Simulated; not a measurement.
{"formula": "Mg3CdS4", "space_group": "P-43m", "property": "Seebeck coefficient against doping and temperature", "of": {"carriers": "electrons"}, "method": {"name": "Boltzmann equation at a constant relaxation time, on HSE06's bands with spin–orbit coupling, as our own script fitted them to its levels and r²SCAN's", "program": "The DFT code and BoltzTraP2 26.3.1", "known_error": "In our only tests with gaps over 1 eV in r²SCAN, on three oxides and TiCoSb, whose gaps reach 2.2 eV, it fell short of all 14 measured coefficients, typically by a third."}, "notes": ["BoltzTraP2 interpolated the bands from 101 k-points that symmetry leaves distinct, and misses further points near the edges by about 1 meV.", "Each mass is that of one parabolic band with as many electrons and the same conductivity or Seebeck coefficient.", "While one sign of carrier conducts, the coefficient depends on how the relaxation time changes with energy, and not on its length. The second set of values has scattering in proportion to the density of states, which in doped crystals missed measurements by more, nearly always falling short, and sometimes had the wrong sign.", "The highest power factor is sought among the dopings of 10¹⁷ to 10²¹ per cm³ that give the coefficient the carriers' own sign, and leave the Fermi level within 0.5 eV of the gap.", "Doping only moves the Fermi level in the static crystal's bands, which is crude at 10²¹ per cm³. Phonon drag and polarons are left out, and whether the crystal can be so doped or so heated isn't calculated.", "The remaining notes are on the crystal's structure and ground state.", "The gap in r²SCAN is typically 20 to 30% too narrow, by our tests."], "caution": "Some of these results are doubtful; see the notes after them.", "structure": {"cell": {"a": 5.714}, "sites": [["Mg", "3c", 0, 0.5, 0.5], ["Cd", "1a", 0, 0, 0], ["S", "4e", 0.2567, 0.2567, 0.2567]], "relaxed_in": "r²SCAN", "starting_structure": "a calculated one, made by putting other elements into a structure from the Materials Project or the Crystallography Open Database and relaxing it with the learned potential PET-OMat"}, "values": {"net_doping_per_cm3": [1e+18, 1e+19, 1e+20, 1e+21], "seebeck_coefficient_microvolt_per_K": {"300 K": [-317, -138, -37, null], "600 K": [-406, -216, -72, null], "900 K": [-461, -267, -104, null]}, "seebeck_coefficient_with_scattering_by_density_of_states_microvolt_per_K": {"300 K": [-268, -101, -19, null], "600 K": [-356, -169, -40, null], "900 K": [-407, -215, -62, null]}, "conductivity_over_relaxation_time_1e18_per_ohm_m_s": {"300 K": [0.11, 1.1, 9.4, null], "600 K": [0.1, 1.0, 9.3, null], "900 K": [0.1, 1.0, 9.1, null]}, "fermi_level_above_the_conduction_band_bottom_eV": {"300 K": [-0.03, 0.06, 0.29, null], "600 K": [-0.11, 0.02, 0.28, null], "900 K": [-0.22, -0.03, 0.26, null]}, "conductivity_mass_in_electron_masses": {"300 K": [0.26, 0.26, 0.3, null], "600 K": [0.27, 0.27, 0.3, null], "900 K": [0.28, 0.28, 0.31, null]}, "seebeck_mass_in_electron_masses": {"300 K": [0.25, 0.25, 0.26, null], "600 K": [0.25, 0.26, 0.27, null], "900 K": [0.26, 0.26, 0.27, null]}, "highest_power_factor_over_relaxation_time_1e10_W_per_m_K2_s": {"300 K": 2.1, "600 K": 5.6, "900 K": 10}, "doping_at_that_power_factor_per_cm3": {"300 K": 1e+19, "600 K": 3e+19, "900 K": 6e+19}, "seebeck_coefficient_at_that_power_factor_microvolt_per_K": {"300 K": -131, "600 K": -136, "900 K": -135}, "gap_of_these_bands_eV": 3.74}, "ground_state": {"method": "r²SCAN", "program": "dft", "energy_above_hull_meV_per_atom": 24, "magnetic_order": "none"}, "notes_on_the_results": {"notes": ["The bands are r²SCAN's, corrected by a fit to HSE06's own levels at 49 k-points. Near the edges the fit misses a point that is left out of it by about 1 meV, on average.", "The bands have a gap of 3.74 eV, against a gap of 3.26 eV in r²SCAN with spin–orbit coupling.", "Within 0.3 eV of their bottom, the conduction bands have minima at Γ (one valley).", "A null Seebeck coefficient at one doping is where the Fermi level would lie over 0.5 eV beyond the gap, which wasn't calculated."]}, "run_times": {"this_property": ["r²SCAN+SOC single point with band energies, 2 runs (8 atoms, 54 k-points): 14 s (bands at 4 k-points) and 16 s (bands at 19 k-points) on 4 vCPUs (AMD EPYC).", "r²SCAN+SOC single point with band energies, 2 runs (8 atoms, 54 k-points): 9 s (bands at 33 k-points) and 16 s (bands at 77 k-points) on 16 vCPUs (AMD EPYC).", "Gaussian-process model of a hybrid's correction to the bands, 3 runs: 1 to 2 s each on 4 vCPUs (AMD EPYC), summing to 5 s.", "HSE06+SOC single point with band energies, 2 runs (8 atoms, 3×3×3 k-mesh, light settings): 79 s (bands at 20 k-points) and 89 s (bands at 25 k-points) on 16 vCPUs (AMD EPYC).", "BoltzTraP2, band interpolation and Boltzmann transport (8 atoms, 24 bands, 101 irreducible k-points): 9 s on 4 vCPUs (AMD EPYC).", "BoltzTraP2, band interpolation and search for valleys (8 atoms, 24 bands, 101 irreducible k-points): 3 s on 4 vCPUs (AMD EPYC).", "Together these used 55 vCPU-minutes."]}}